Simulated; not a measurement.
{"formula": "RhRuTaO6", "space_group": "P4_2nm", "property": "Bader charges", "method": {"name": "r²SCAN, with Bader's analysis of the density", "program": "our DFT code", "known_error": "In our tests on over 100 crystals, our DFT code's and VASP's mean charges of an element differed by 0.01 e in the median, and by about 0.3 e at most, in perchlorates, where our DFT code's match a calculation with all the electrons."}, "notes": ["A Bader charge is not an oxidation state: in a salt it's usually smaller, and in an alloy it also counts how the atoms share the space.", "Our own script averages the atoms' charges, and gives any maximum of the density on a bond between two like atoms of a non-metal or metalloid to those atoms.", "The values leave out spin–orbit coupling.", "The remaining notes are on the crystal's structure and ground state.", "The magnetic orders were compared without spin–orbit coupling, which is strong on Ru, and can change which is lowest.", "r²SCAN can choose the wrong magnetic order, or give one to a crystal that really has none."], "caution": "The crystal's structure or ground state is in some doubt; see the notes after the results.", "structure": {"cell": {"a": 4.651, "c": 9.143}, "sites": [["Rh", "2a", 0, 0, 0], ["Ru", "2a", 0, 0, 0.3379], ["Ta", "2a", 0, 0, 0.6671], ["O", "4c", 0.1949, 0.1949, 0.1704], ["O", "4c", 0.1977, 0.1977, 0.5067], ["O", "4c", 0.202, 0.202, 0.83]], "relaxed_in": "r²SCAN", "starting_structure": "a calculated one from the Alexandria database"}, "values": {"mean_charges_e": {"Rh": 1.51, "Ru": 1.88, "Ta": 3.02, "O": -1.07}, "mean_basin_volumes_Å3": {"Rh": 11.5, "Ru": 10.8, "Ta": 9.1, "O": 11.2}}, "ground_state": {"method": "r²SCAN", "program": "our DFT code", "energy_above_hull_meV_per_atom": 25, "magnetic_order": "antiferromagnetic"}, "notes_on_the_results": {"notes": ["The remaining notes are on the crystal's structure and ground state.", "Without a U, the gap in r²SCAN of a compound with moments on an open d shell can be several times too narrow."]}, "run_times": {"this_property": ["Our DFT code, r²SCAN single point with Bader charges (36 atoms, 243 k-points, spin-polarised): 61 s on 16 vCPUs (AMD EPYC)."]}}